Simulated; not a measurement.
{"conductor": "TiSi2 (C54)", "space_group": "Fddd", "boundary": "(131) twin boundary", "disorientation_deg": 67, "guest": "B in place of Si", "series": ["The resistance that guests add to the (131) twin boundary of TiSi2 (C54)", "The resistance that B adds to conductors' grain boundaries"], "method": "Landauer transmission at zero bias between two semi-infinite perfect crystals, from plane-wave PAW DFT in our DFT code, in r²SCAN, PBEsol and LAK (the meta-GGA of Lebeda, Aschebrock and Kümmel), all on one structure. The junction's potential comes from a slab of 132 atoms, with about 15 Å or more of each crystal, k-points that span 38 Å or more, a Gaussian smearing of 0.1 eV and no search for lower electronic states. Each crystal's potential comes from a bulk run of its own. The plane waves fade out smoothly around 360 eV in r²SCAN, 330 eV in PBEsol and 570 eV in LAK. The conductance per area, G, is averaged over the electrons' energies at 300 K, with the atoms at rest, and is summed over 846 inequivalent k-points in r²SCAN, which the program refined. With G₁ and G₂ the perfect crystals' ballistic conductances, the specific resistance is 1/G − (1/G₁ + 1/G₂)/2, a formula that takes the arriving electrons' directions to be randomised. 1 fΩ m² is 10⁻¹⁵ Ω m². Those sizes and methods are of the cell with 2.74 guests per nm². The clean boundary has the same cutoffs, in its own repeat.", "structure_found_by": "The clean boundary is flat, ordered and at 0 K. 1,175 trials on interatomic potentials, ranked by the learned potential PET-MAD, proposed its forms, at the crystal's own composition. r²SCAN relaxed the best in a periodic bicrystal, whose boundaries are about 14 Å apart, and this is the lowest that ended soundly, or the simplest that ties with it. It was then set between two perfect crystals at r²SCAN's lattice, which were held at the offset of that bicrystal's grains, and r²SCAN relaxed the 21 Å between them again, in a slab with about 7 Å or more of each. At 1.37 guests per nm², a learned potential proposed the guest's sites, r²SCAN relaxed 6 of them, and the lowest sound one was taken. Each denser cell starts from that site in a smaller repeat, with no new search, so it needn't be the lowest form at its coverage, and whether it would form wasn't calculated. Every cell was relaxed as a bicrystal with guests at one of its two boundaries, whose grains could part and slide, and then between perfect crystals as the clean one was. The guests are an ordered array, and not a random one. The dilute guest had no moment over 0.1 μB, so no cell has spin.", "tests": "On 15 ordered grain boundaries in 11 conductors, 25 Å of each crystal in the slab changed the resistance by at most 0.5%. Relaxing a region about 10 Å thicker around each of those boundaries changed its resistance by at most 2%. As a second code, SIESTA with TBtrans repeated 200 of our smaller ordered boundaries in PBEsol, on the same structures and by the same formula. Of those, 95 had a guest, and 183 were drawn at random. It gave no result on 2 more. Our DFT code's whole resistance differed from SIESTA's by a median 1.3%, and by at most 20%. In seven null tests, in which the guest was the host's own atom in a shaken supercell, the resistance came within 1.5% of the clean boundary's, and our margin for a real change is twice that. Without the refined run, what the guests add in the main method moved by a median 0.2% of the clean boundary's resistance, and by at most 3%, in 51 cells of 19 cases. A null test at copper's coherent twin was then 3.6% off, so without that run the margin is 7% at a boundary that reflects under a tenth.", "lab_check": "We found no usable measurement of what a known amount of an impurity adds to a boundary's resistance. On elemental metals' clean boundaries this method missed its lab check, as in earlier studies, since real polycrystals resisted up to several times as much.", "the_dilute_site": {"about": "In r²SCAN, PBEsol and RPBE, on r²SCAN's structures, scaled to each method's lattice, at a fixed length and at 0 K. A negative energy favours the boundary over the guest's lowest such site in the bulk. In 20 tests, twice the area moved such an energy by about 0.04 eV on average (3 to 6% of the mean size), and by 0.2 eV at most. The lab check above isn't of these energies.", "sort": "in place of Si", "distance_from_the_boundary's_plane_A": 2.24, "segregation_energy_eV": {"r²SCAN": -1.08, "PBEsol": -0.85, "RPBE": -0.92}}, "by_coverage": [{"guests_per_nm2": 1.37, "guests'_spacing_along_their_rows_and_between_those_A": [8.3, 8.8], "doubts": ["Some of these results are doubtful; see the notes after them."], "results": {"r²SCAN": {"specific_resistance_fOhm_m2": 1.87, "conductance_per_fOhm_m2": 0.2877, "perfect_crystal's_ballistic_conductance_per_fOhm_m2": 0.624, "percent_of_channels_reflected": 53.9, "program's_estimate_of_the_k_sum's_error_in_the_conductance_percent": 0.7}, "PBEsol": {"specific_resistance_fOhm_m2": 1.87, "conductance_per_fOhm_m2": 0.2875, "perfect_crystal's_ballistic_conductance_per_fOhm_m2": 0.623, "percent_of_channels_reflected": 53.8, "program's_estimate_of_the_k_sum's_error_in_the_conductance_percent": 0.7}, "LAK": {"specific_resistance_fOhm_m2": 1.83, "conductance_per_fOhm_m2": 0.2919, "perfect_crystal's_ballistic_conductance_per_fOhm_m2": 0.628, "percent_of_channels_reflected": 53.5, "program's_estimate_of_the_k_sum's_error_in_the_conductance_percent": 0.7}}, "clean_boundary's_specific_resistance_fOhm_m2": {"r²SCAN": 1.94, "PBEsol": 1.92, "LAK": 1.91}, "added_resistance_fOhm_m2": {"r²SCAN": -0.07, "PBEsol": -0.05, "LAK": -0.08}, "added_as_percent_of_the_clean": {"r²SCAN": -4, "PBEsol": -2, "LAK": -4}, "agreement": "The change is within our margin of 3% in some of the methods.", "in_r²SCAN": {"guest's_neighbours_within_1.25_times_its_shortest_bonds_A": {"Si": [2.05, 2.07, 2.22], "Ti": [2.4, 2.5, 2.51]}, "widening_over_the_clean_boundary_A": -0.07, "grains'_slide_from_the_start_A": 0.04, "largest_change_in_a_distance_under_3.5_A_from_the_start_A": 0.03, "guest's_Bader_charge_e": -1.67}, "notes_on_the_results": {"doubts": ["In r²SCAN and PBEsol and LAK this cell or the clean one lacks the second, refined self-consistent run, so their difference is less sure."]}}, {"guests_per_nm2": 2.74, "guests'_spacing_along_their_rows_and_between_those_A": [4.9, 7.5], "doubts": ["Some of these results are doubtful; see the notes after them."], "results": {"r²SCAN": {"specific_resistance_fOhm_m2": 1.9, "conductance_per_fOhm_m2": 0.2858, "perfect_crystal's_ballistic_conductance_per_fOhm_m2": 0.624, "percent_of_channels_reflected": 54.2, "program's_estimate_of_the_k_sum's_error_in_the_conductance_percent": 0.7}, "PBEsol": {"specific_resistance_fOhm_m2": 1.9, "conductance_per_fOhm_m2": 0.285, "perfect_crystal's_ballistic_conductance_per_fOhm_m2": 0.623, "percent_of_channels_reflected": 54.2, "program's_estimate_of_the_k_sum's_error_in_the_conductance_percent": 0.7}, "LAK": {"specific_resistance_fOhm_m2": 1.85, "conductance_per_fOhm_m2": 0.2909, "perfect_crystal's_ballistic_conductance_per_fOhm_m2": 0.628, "percent_of_channels_reflected": 53.7, "program's_estimate_of_the_k_sum's_error_in_the_conductance_percent": 0.7}}, "clean_boundary's_specific_resistance_fOhm_m2": {"r²SCAN": 1.94, "PBEsol": 1.92, "LAK": 1.91}, "added_resistance_fOhm_m2": {"r²SCAN": -0.05, "PBEsol": -0.02, "LAK": -0.06}, "added_as_percent_of_the_clean": {"r²SCAN": -2, "PBEsol": -1, "LAK": -3}, "agreement": "The change is within our margin of 3% in some of the methods.", "in_r²SCAN": {"guest's_neighbours_within_1.25_times_its_shortest_bonds_A": {"Si": [2.05, 2.08, 2.25], "Ti": [2.4, 2.52, 2.55]}, "widening_over_the_clean_boundary_A": -0.15, "grains'_slide_from_the_start_A": 0.1, "largest_change_in_a_distance_under_3.5_A_from_the_start_A": 0.2, "guest's_Bader_charge_e": -1.58}, "notes_on_the_results": {"doubts": ["In r²SCAN and PBEsol and LAK this cell or the clean one lacks the second, refined self-consistent run, so their difference is less sure."]}}], "the_boundary": {"about": "In r²SCAN, for the clean boundary in the periodic bicrystal. A bond joins unlike atoms within 3.47 Å. An atom is disturbed if its neighbours lie, as a root mean square, over a tenth of the shortest bond from their places in either grain.", "lattice_constants_A": [4.779, 8.228, 8.521], "energy_J_m2": 0.543, "excess_volume_A3_per_A2": -0.03, "repeat's_area_A2": 36.6, "the_boundary's_plane_is": "no mirror or glide plane", "disturbed_atoms_per_nm2": 32.8, "net_bonds_missing_per_nm2": 2.7, "shortest_distances_A": {"bicrystal": {"Si–Si": 2.42, "Si–Ti": 2.49, "Ti–Ti": 3.11}, "bulk": {"Si–Si": 2.52, "Si–Ti": 2.55, "Ti–Ti": 3.19}}}, "structure_at_2.74_guests_per_nm2": {"guest's_place_among_the_atoms_between_counted_from_0": 21, "repeat_in_the_plane_A": [[4.885, 0.0, 0.0], [1.3787, 7.4844, 0.0]], "lower_crystal": {"fills_the_heights_below_A": 2.978, "vectors_A": [[-4.885, 0.0, 0.0], [-1.3787, -7.4844, 0.0], [-2.5475, -3.482, 2.2912]], "atoms_A": [["Ti", 2.482, 3.42, 12.429], ["Ti", 3.756, 4.03, 9.565], ["Si", 5.029, 3.906, 5.584], ["Si", 5.029, 5.376, 7.818], ["Si", 3.756, 2.504, 7.245], ["Si", 3.756, 5.557, 11.885]]}, "atoms_between_A": [["Si", 3.86, 4.855, 3.238], ["Ti", 5.031, 2.381, 3.266], ["Si", 2.691, 7.387, 3.3], ["Si", 1.416, 5.992, 4.961], ["Ti", 2.588, 3.512, 4.988], ["Si", 3.753, 1.035, 5.015], ["Si", 1.309, 1.371, 5.522], ["Ti", 3.858, 6.379, 5.553], ["Si", 5.031, 3.91, 5.574], ["Si", 3.752, 2.499, 7.216], ["Ti", 0.044, 0.031, 7.294], ["Si", 2.581, 5.038, 7.307], ["Si", 5.028, 5.377, 7.819], ["Ti", 1.305, 2.901, 7.857], ["Si", 2.491, 0.425, 7.882], ["Si", 2.612, 6.494, 9.539], ["Ti", 3.765, 4.013, 9.559], ["Si", 4.929, 1.513, 9.578], ["Si", 2.382, 1.894, 10.031], ["Si", 1.314, 4.415, 10.139], ["Ti", 5.049, 6.908, 10.164], ["B", 3.774, 1.414, 11.502], ["Ti", 1.266, 0.592, 11.912], ["Si", 3.792, 5.628, 11.962], ["Si", 4.96, 3.023, 11.977], ["Si", 1.369, 5.813, 12.233], ["Ti", 2.513, 3.45, 12.302], ["Si", 1.227, 2.111, 14.09], ["Ti", 4.965, 4.541, 14.097], ["Si", 3.793, 6.978, 14.1], ["Ti", 3.692, 1.682, 14.42], ["Si", 1.305, 6.805, 14.469], ["Si", 2.54, 4.147, 14.746], ["Ti", 1.24, 0.536, 16.284], ["Si", 3.792, 5.586, 16.286], ["Si", 4.918, 2.995, 16.336], ["Si", 2.492, 2.677, 16.832], ["Ti", 1.337, 5.15, 16.827], ["Si", 3.688, 0.17, 16.876], ["Si", 4.943, 1.52, 18.575], ["Ti", 3.772, 3.993, 18.598], ["Si", 2.593, 6.477, 18.615], ["Si", 5.036, 6.137, 19.119], ["Ti", 2.499, 1.131, 19.14], ["Si", 1.33, 3.605, 19.175], ["Si", 2.599, 5.004, 20.838], ["Ti", 0.047, -0.006, 20.873], ["Si", 3.764, 2.471, 20.903], ["Si", 1.323, 2.134, 21.407], ["Ti", 5.038, 4.613, 21.428], ["Si", 3.87, 7.087, 21.466], ["Si", 3.764, 1.001, 23.126], ["Ti", 2.598, 3.478, 23.16], ["Si", 1.427, 5.954, 23.18]], "upper_crystal": {"fills_the_heights_above_A": 23.445, "vectors_A": [[4.885, 0.0, 0.0], [1.3787, 7.4844, 0.0], [2.5475, 3.482, 2.2912]], "atoms_A": [["Ti", 3.87, 4.087, 26.022], ["Ti", 2.596, 3.477, 23.159], ["Si", 1.323, 3.602, 19.178], ["Si", 1.323, 2.132, 21.412], ["Si", 2.596, 5.003, 20.839], ["Si", 2.596, 1.951, 25.478]]}}, "run_times": ["r²SCAN relaxation between two leads, in our DFT code (90 atoms): 16 s on one H200.", "r²SCAN relaxation of a bicrystal and its third vector, in our DFT code, 2 runs (144 atoms): 215 to 300 s each on 32 vCPUs (AMD EPYC 9755, Intel Xeon).", "r²SCAN relaxation between two leads, in our DFT code, 2 runs (90 to 180 atoms): 91 to 264 s each on 32 vCPUs (AMD EPYC, AMD EPYC 9755).", "r²SCAN transmission in our DFT code, 3 runs (132 to 264 atoms): 889 to 4,492 s each on 32 vCPUs (AMD EPYC, AMD EPYC 9755, Intel Xeon).", "PBEsol transmission in our DFT code, 3 runs (132 to 264 atoms): 740 to 3,928 s each on 32 vCPUs (AMD EPYC, AMD EPYC 9755, Intel Xeon).", "LAK transmission in our DFT code, 3 runs (132 to 264 atoms): 1,971 to 7,022 s each on 32 vCPUs (AMD EPYC, AMD EPYC 9755, Intel Xeon).", "r²SCAN relaxation of a bicrystal and its third vector, in our DFT code, 2 runs (72 atoms): 118 to 135 s each on 16 vCPUs (Intel Xeon Platinum 8375C, Intel Xeon Platinum 8488C)."]}